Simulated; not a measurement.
{"formula": "Dy2Cu(SO4)2(TeO3)2", "space_group": "P-1", "property": "band gap and magnetic moments under pressure", "method": {"name": "r²SCAN, from cells of slightly less and more volume with the shape and atoms relaxed, at 0 K", "program": "our DFT code", "known_error": "In our tests of r²SCAN on nine mostly stiff crystals without moments, the gap's dE/d ln V was on average 1.0 eV from the measured one and its dE/dP 7 meV per GPa, though a soft crystal's error per GPa can be many times that, and those tests say nothing of a magnet's slopes; none of those tests used our PAW files with 4f in the core."}, "notes": ["With 4f held in the core, the band edges are those of the other electrons, and the real crystal may have a 4f level between them.", "The slopes leave out spin–orbit coupling, which can change them.", "The remaining notes are on the crystal's structure and ground state.", "Dy is calculated as trivalent, with its 4f electrons held in the core, so their moment and levels are left out. Its PAW file is pslibrary's, regenerated with an added f projector that was set by agreement with VASP.", "The ground state's values with spin–orbit coupling are our DFT code's without it, plus the changes that VASP finds in r²SCAN, since our DFT code can't add it with our PAW files that hold 4f electrons in the core.", "r²SCAN can choose the wrong magnetic order, or give one to a crystal that really has none."], "caution": "The crystal's structure or ground state is in some doubt; see the notes after the results.", "values": {"gap_slope_with_pressure_meV_per_GPa": 35.5, "gap_slope_with_log_volume_eV": -2.1, "least_direct_gap_slope_with_log_volume_eV": -2.11, "log_moment_slope_with_log_volume": -0.08, "hydrostatic_bulk_modulus_GPa": 59.1}, "structure": {"cell": {"a": 5.159, "b": 7.832, "c": 8.118, "alpha": 62.38, "beta": 74.08, "gamma": 85.28}, "sites": [["Dy", "2i", 0.066, 0.2501, 0.5209], ["Cu", "1a", 0, 0, 0], ["Te", "2i", 0.4926, 0.7273, 0.1531], ["S", "2i", 0.257, 0.7459, 0.7504], ["O", "2i", 0.1413, 0.743, 0.9371], ["O", "2i", 0.1485, 0.5837, 0.7385], ["O", "2i", 0.1763, 0.921, 0.5934], ["O", "2i", 0.2524, 0.9275, 0.1569], ["O", "2i", 0.2536, 0.5591, 0.3888], ["O", "2i", 0.2708, 0.1866, 0.7562], ["O", "2i", 0.4469, 0.2599, 0.287]], "relaxed_in": "r²SCAN", "starting_structure": "a measured one from the Crystallography Open Database"}, "ground_state": {"method": "r²SCAN", "program": "our DFT code", "energy_above_hull_meV_per_atom": 0, "band_gap_eV": 1.68, "band_gap_with_spin_orbit_eV": 1.67, "magnetic_order_without_4f_moments": "antiferromagnetic"}, "notes_on_the_results": {"notes": ["With 2% less and more volume (steps of 0.02 in ln V), and the shape and atoms relaxed, in the same magnetic order, the pressure changes by +1.28 and −1.08 GPa, which is a bulk modulus of 59.1 GPa. Each 1% of volume changes a by 0.28%, b by 0.28% and c by 0.34%, and the angles too.", "The r²SCAN gap changes by +44 meV when squeezed and by −40 meV when stretched, so dE/d ln V is −2.10 eV and dE/dP is 35.5 meV per GPa.", "The gap stays direct, so the least direct gap has nearly the same slope.", "The integral of the spin density's size, which is 0.05 μB per atom, changes by +0.16% when squeezed and by −0.17% when stretched, so d ln m/d ln V is −0.08.", "The remaining notes are on the crystal's structure and ground state.", "Without a U, the gap in r²SCAN of a compound with moments on an open d shell can be several times too narrow."]}, "run_times": {"this_property": ["Our DFT code, r²SCAN relaxation in a fixed cell, 9 runs (42 atoms, 80 k-points, spin-polarised): from 2.3 min (4 steps) to 4.2 min (7 steps) on 16 vCPUs (AMD EPYC), summing to 31 min.", "Our DFT code, r²SCAN single point with band energies, 3 runs (42 atoms, 80 k-points, bands at 54 k-points, spin-polarised): 85 s to 2.4 min each on 16 vCPUs (AMD EPYC), summing to 5.3 min.", "Together these used 9.8 vCPU-hours."]}}